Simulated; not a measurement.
{"formula": "MoTe2", "space_group": "P-6m2", "property": "point defect", "of": {"defect": "interstitial Mo"}, "method": {"name": "HSE06 supercell at one k-point, with the atoms held where r²SCAN+rVV10 left them after a search in PBEsol, and corrected for its size", "program": "VASP 6.6.1, with our DFT code for the band gap and the permittivities, and pydefect 0.10.1 for the correction", "known_error": "This sort of defect wasn't checked systematically, but donors' levels deeper than 0.1 eV were 0.3 eV from measured ones on average, and anion vacancies' 0.5 eV."}, "notes": ["Charges from +4 to −2 were calculated, in a supercell of 81 atoms whose images lie 10.6 Å apart. There, at one mean-value k-point, away from Γ, VASP relaxed 25 defect structures with PBEsol, and then, with r²SCAN+rVV10, the best at each charge that the defect held. A relaxation stops, often at its first step in the second functional, once it is predicted to gain under 4 meV more in the first or 8 meV in the second, and that gain is counted. One that runs out of steps may have up to 50 meV left. The size correction (after Kumagai and Oba) uses a static permittivity of 7.2 to 19.6 by axis.", "Each charge's spin was chosen in PBEsol, at a k-point that splits degenerate levels, so a higher one may be the true one. Only its likeliest places were calculated, so a lower one may have been missed. Only the nearest neighbours are listed, so longer bonds may be left out.", "The remaining notes are on the crystal's structure and ground state.", "Without spin–orbit coupling, a narrow gap in r²SCAN+rVV10 of a compound of Sb, Te, Hg or Tl can be too wide as well as too narrow."], "caution": "Some of these results are doubtful; see the notes after them.", "values": {"host_band_gap_eV": 1.28, "stable_charges": null, "transition_levels": [{"charges": "+2/+1", "above_valence_band_eV": null, "below_conduction_band_eV": null}, {"charges": "+1/0", "above_valence_band_eV": null, "below_conduction_band_eV": null}]}, "structure": {"cell": {"a": 3.54, "c": 22.015}, "sites": [["Mo", "1a", 0, 0, 0], ["Mo", "2h", "1/3", "2/3", 0.3222], ["Te", "2g", 0, 0, 0.2406], ["Te", "2g", 0, 0, 0.4037], ["Te", "2h", "1/3", "2/3", 0.0815]], "relaxed_in": "r²SCAN+rVV10", "starting_structure": "a calculated one from the Alexandria database"}, "ground_state": {"method": "r²SCAN+rVV10", "program": "our DFT code", "energy_above_hull_meV_per_atom": 11, "magnetic_order": "none"}, "notes_on_the_results": {"notes": ["VASP then ran HSE06 on four of the defect's structures and on the perfect cell, with the atoms held. Those are the states that were stable in r²SCAN or might become so, and the hybrid hasn't tested any other charge. The valence-band top is the perfect cell's highest level, moved by r²SCAN's step from its k-point to the true top, and the gap of 1.3 eV is HSE06's by our DFT code. These values leave out spin–orbit coupling, which narrows the ground state's gap by 0.02 eV.", "The study in r²SCAN has these doubts. A separate search, for the crystal's doping limits, found this defect lower, with a formation energy at the valence-band top of 2.22 eV at a charge of +2 and 3.25 eV at +1. So which charges are stable isn't settled, nor is any level or energy that this undercuts. The hybrid ran only on its structures, so a level beside a charge of +2, +1 and 0 isn't settled here either.", "A carrier is widely spread in the hybrid. In so small a cell its exchange with itself and the size correction then make its level too deep, so that isn't settled.", "A charge of −1 isn't counted, since its last carriers are probably the band's own, which only so small a cell holds near the defect.", "As the Fermi level rises through the gap, the defect's charge seems to go from +2 to +1, then 0, then −1. (+2/+1) isn't settled, and came out 0.85 eV above the valence-band top and 0.43 eV below the conduction-band bottom. (+1/0) isn't settled, and came out 1.12 eV above the valence-band top and 0.16 eV below the conduction-band bottom. (0/−1) isn't settled, and came out 1.25 eV above the valence-band top and 0.03 eV below the conduction-band bottom.", "Counting from the valence-band top, the study from r²SCAN+rVV10's energies, in the same gap, has (+2/+1) at 0.80 eV; (+1/0) at 1.03 eV. Not all of that study's levels are settled.", "At a charge of +2, with two unpaired electrons and 71% of the atoms' spin on one Mo, it has 6 Te at 2.75 to 2.78 Å. At a charge of +1, with one unpaired electron and 58% of the atoms' spin on one Mo, it has 6 Te at 2.75 Å. At a charge of 0, it has 6 Te at 2.73 Å. At a charge of −1, with one unpaired electron and 49% of the atoms' spin on four Mo, it has 6 Te at 2.73 Å.", "At a charge of −1, HSE06 leaves a force of 0.9 eV/Å, net of any in the perfect cell, on an atom, so that state might gain up to some tenths of an eV by relaxing. At a charge of −1 a carrier has a wide orbital, which in so small a cell gains up to 0.06 eV too much by exchange with itself, so it may be bound that much less.", "Where Mo has a partly filled d or f shell, its levels are less sure, since its structures and spins are r²SCAN's, and a hybrid too can misplace such a shell. At a charge of −1 the host's own atoms have taken moments in the hybrid, which the runs without spin lack. That can make it far too stable, so these levels and energies can't be trusted.", "The remaining notes are on the crystal's structure and ground state.", "The crystal lies 11 meV per atom above another structure of this formula, a measured one (COD 9009147) in space group P6_3/mmc."]}, "run_times": {"this_property": ["Our DFT code, r²SCAN single point, 2 runs (9 atoms): 6 s (49 k-points) and 12 s (242 k-points) on 4 vCPUs (AMD EPYC).", "Our DFT code, r²SCAN single point with band energies, 3 runs (9 atoms): from 11 s (128 k-points, bands at 4 k-points) to 22 s (162 k-points, bands at 75 k-points) on 4 vCPUs (AMD EPYC), summing to 47 s.", "Our DFT code, HSE06 single point with band energies (9 atoms, 128 k-points, bands at 3 k-points): 1.9 min on 16 vCPUs (AMD EPYC).", "Our DFT code, HSE06 single point (9 atoms, 128 k-points): 57 s on 16 vCPUs (AMD EPYC).", "Our DFT code, r²SCAN DFPT Γ-point phonons, permittivity and Born charges with their ground state (9 atoms, 162 k-points, further k-points of its own for the field's response): 67 s on 16 vCPUs (AMD EPYC).", "pydefect, finite-size charge corrections, 27 runs: 2 to 7 s each on 4 vCPUs, summing to 82 s.", "Its runs, timed or not, include those on the perfect crystal, and the semilocal search for the defect's structures."]}}